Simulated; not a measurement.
{"formula": "TlInTe2", "space_group": "I4/mcm", "property": "relaxed structure and ground state", "method": {"name": "MS2", "program": "VASP 6.6.1", "in_general": "The crystal is relaxed with density functional theory in VASP, a plane-wave PAW code, using MS2, a meta-GGA functional, with spin. DFT starts from a learned potential's guess (PET-MAD or PET-OMat) where that lies near the starting structure, and from the starting structure too where the guess goes far. A few collinear magnetic orders are tried wherever a moment survives, and the relaxation keeps the starting symmetry unless such an order lowers it. All this is at 0 K, for perfectly ordered crystals, without zero-point energy, spin–orbit coupling, a Hubbard U or long-range dispersion forces. VASP gives the energies, forces and stresses, and our own optimiser moves the atoms and the cell, with the stress corrected for the finite cutoff. In our tests, runs on one structure settled in states up to 0.17 eV per atom apart, and volumes were up to 8% too small.", "caveats": ["Spin–orbit coupling, which is left out, may narrow or close this gap. In our tests on 202 insulators with thallium, pooled over methods from PBE and r²SCAN to hybrids and G₀W₀, it took 0.15 eV off the gap in the median, and up to 1.0."]}, "structure": {"cell": {"a": 8.468, "c": 7.17}, "sites": [["Tl", "4a", 0, 0, 0.25], ["In", "4b", 0, 0.5, 0.25], ["Te", "8h", 0.1823, 0.6823, 0]], "relaxed_in": "MS2", "starting_structure": "a measured one from the Crystallography Open Database", "before_relaxation": {"space_group": "I4/mcm", "cell": {"a": 8.478, "c": 7.185}, "sites": [["Tl", "4a", 0, 0, 0.25], ["In", "4b", 0, 0.5, 0.25], ["Te", "8h", 0.18, 0.68, 0]]}}, "values": {"volume_Å3_per_atom": 32.13, "density_g_per_cm3": 7.42, "formation_energy_eV_per_atom": -0.353, "band_gap_eV": 0.48, "least_direct_gap_eV": 0.67, "magnetic_order": "none"}, "measured": ["Measured at an unlisted temperature: a = 8.478 Å and c = 7.185 Å (Banys et al., Materials Letters 9, 269, 1990; COD 1537729). The relaxed volume is 0.4% smaller. In the measured cell, the relaxed fractional coordinates put every atom within 0.03 Å of its measured place."], "notes_on_the_results": {"notes": ["Relaxed TlInTe₂: space group I4/mcm, 8 atoms in the primitive cell, 32.13 Å³ per atom, 7.42 g/cm³", "Neighbours: Tl has 8 Te at 3.58 Å and 2 Tl at 3.59 Å. In has 4 Te at 2.82 Å [InTe₄ tetrahedron, angles 101 to 114°]. Te has 2 In at 2.82 Å (79° apart) and 4 Tl at 3.58 Å. The shortest In–In distance is 3.59 Å.", "Formation energy: −0.353 eV per atom, from hcp Tl (space group P6_3/mmc), tetragonal In (space group I4/mmm) and trigonal Te (space group P3_121).", "Magnetism: no moments survive from a start with parallel spins.", "Band gap (MS2): 0.48 eV, indirect, from the zone-boundary point k = (1, 0, 0) to a point near k = (0.5, 0.5, 0.26). The least direct gap is 0.67 eV, at a point near k = (1, 0, 0.11). Spin–orbit coupling, which is left out, may narrow or close this gap. In our tests on 202 insulators with thallium, pooled over methods from PBE and r²SCAN to hybrids and G₀W₀, it took 0.15 eV off the gap in the median, and up to 1.0. Here k is in the reciprocal axes of the conventional cell."]}, "run_times": {"this_calculation": ["VASP, MS2 single point (8 atoms, 3×3×3 k-mesh, spin-polarised, light settings): 2.3 min on 4 vCPUs (AMD EPYC).", "The learned potential PET-OMat, finite-difference Hessian to precondition DFT's relaxation, 2 runs (8 atoms): 8 to 11 s each on 4 vCPUs (AMD EPYC).", "VASP, MS2 relaxation (8 atoms, 3×3×3 k-mesh, 4 steps): 7.3 min on 4 vCPUs (AMD EPYC).", "VASP, MS2 relaxation (8 atoms, 5×5×5 k-mesh, 3 steps): 4.0 min on 16 vCPUs (Intel Xeon).", "VASP, MS2 single point with band energies (8 atoms, 5×5×5 k-mesh, bands at 125 k-points): 7.7 min on 16 vCPUs (AMD EPYC).", "Together these used 3.8 vCPU-hours."]}}